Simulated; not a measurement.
{"formula": "CaRu2Ge2", "space_group": "Fddd", "property": "electric field gradients and quadrupole couplings", "method": {"name": "r²SCAN", "program": "our DFT code", "known_error": "In our tests on 74 crystals, 83 quadrupole couplings of various elements lay typically 10% from the measured ones, and within 25% four times in five, though small ones can be far off."}, "notes": ["The gradients are for atoms at rest. Vzz is the tensor's principal value of largest size. A coupling is the size of eQVzz/h, for the isotope's tabulated quadrupole moment Q (Stone, IAEA, INDC(NDS)-0833, 2021)."], "caution": "Some of these results are doubtful; see the notes after them.", "values": {"sites": {"Ca": {"Vzz_1e21_V_per_m2": -2.46, "asymmetry": 0.99, "isotope": "43Ca", "quadrupole_coupling_size_MHz": 2.42, "highest_NQR_line_MHz": 0.465}, "Ru": {"Vzz_1e21_V_per_m2": 9.19, "asymmetry": 0.01, "isotope": "101Ru", "quadrupole_coupling_size_MHz": 102, "highest_NQR_line_MHz": 30.7}, "Ge": {"Vzz_1e21_V_per_m2": 17.9, "asymmetry": 0.64, "isotope": "73Ge", "quadrupole_coupling_size_MHz": 84.9, "highest_NQR_line_MHz": 13.7}}}, "structure": {"origin_choice": 2, "cell": {"a": 5.824, "b": 10.252, "c": 13.048}, "sites": [["Ca", "8a", 0.125, 0.125, 0.125], ["Ru", "16g", 0.125, 0.125, 0.5078], ["Ge", "16f", 0.125, 0.4419, 0.125]], "relaxed_in": "r²SCAN", "starting_structure": "a guess, made by putting other elements into another crystal's structure, and relaxing or resizing it with learned potentials"}, "ground_state": {"method": "r²SCAN", "program": "our DFT code", "energy_above_hull_meV_per_atom": 37, "magnetic_order": "none"}, "repeats": [{"of": "a calculation of field gradients", "report": ["Electric field gradients at Ca, by VASP in r²SCAN, for the crystal at rest. Vzz is the tensor's principal value of largest size, in 10²¹ V/m², and η its asymmetry. C_Q is the size of eQVzz/h, for ⁴³Ca, which has spin 7/2 and Q = −40.8 mb. Every atom is held where it was in our DFT code's calculation of the field gradients.", "Ca: Vzz = −2.43 along a and η = 0.97, so ⁴³Ca has C_Q = 2.40 MHz and its highest NQR line at 0.462 MHz.", "Vzz at other sites: Ru +10.9, Ge +16.9.", "In our tests in r²SCAN, gradients of over 10²¹ V/m² differed between the two codes by 2.5% in the median, and by 14% or more at one site in ten.", "The number of sites follows from the structure, which the repeat holds, so it isn't checked."]}], "notes_on_the_results": {"notes": ["At Ru and Ge, a coarser mesh of k-points may change the gradient by up to a quarter, or by 0.04 × 10²¹ V/m² where it is small.", "Where the asymmetry is near 1, Vzz's sign and axis say little.", "The remaining notes are on the crystal's structure and ground state.", "The crystal lies 37 meV per atom above another structure of this formula, one from the Materials Project in space group I4/mmm."]}, "run_times": {"this_property": ["Our DFT code, r²SCAN single point with electric field gradients, 2 runs (10 atoms): 12 s (2,048 k-points) and 12 s (1,152 k-points) on 16 vCPUs (AMD EPYC)."]}}